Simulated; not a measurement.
{"formula": "Cs2SrCaI6", "space_group": "Fm-3m", "property": "orbital make-up of the electronic states", "method": {"name": "r²SCAN+rVV10, with Löwdin's projections of the states", "program": "our DFT code", "known_error": "In our tests on 61 crystals, our DFT code and VASP agreed within 0.05 eV on a centre and 1 point on a share nine times in ten, but another choice of orbitals often changes a share by 10 to 60% of itself, and typically moves a centre by 0.1 eV, or by 0.3 for an early metal's d and 0.7 for a metal's p."}, "notes": ["Our DFT code projects the states on free atoms' orbitals, made orthogonal by Löwdin's method, and our own script averages over energy, so counts and shares are approximate.", "A shell's centre is the mean energy of the middle 80% of its filled states, over all its element's atoms, and its marks are the means around their 10% and 90% points. Its count includes its share of the bonds, so a formally empty shell has one too.", "Energies are from the valence-band top, and states are counted down to −17 eV. A shell may have gaps between its marks, so its centre is a mean and needn't be a level. Weight in a distant band can pull a mark far out, and the centre too.", "The shares of the highest filled and the lowest empty state are means over any states that are degenerate with them. Those within 0.3 eV can differ, since a flatter band nearby can outweigh that state.", "The rest of the states lies in shells that aren't named, such as most elements' outer s, or in no orbital, as between the atoms. At the lowest empty state it is so large that the named shells are a poor description. Most metals' empty p shells aren't projected on, so their neighbours' counts and shares take in part of that weight.", "The empty d shells of Sr and Ca are projected on for the shares, and not for the counts.", "The empty d shell of Cs isn't projected on, so the other atoms' shares take in part of that weight.", "The d shells of Sr and Ca are wide enough to take in part of the neighbours' states, so their weight in the filled states can be too high.", "These states are calculated without spin–orbit coupling, which would split Cs 5p and I 5p.", "The remaining notes are on the crystal's structure and ground state.", "The gap of a halide in r²SCAN+rVV10 is typically 25 to 35% too narrow, by our tests.", "With spin–orbit coupling a gap in r²SCAN+rVV10 is usually too narrow, so it needn't be nearer the real one than the gap without."], "values": {"filled_shells": {"Cs 5p": {"electrons_per_atom": 6.0, "centre_eV": -7.57, "lower_mark_eV": -7.6, "upper_mark_eV": -7.5}, "I 5p": {"electrons_per_atom": 5.7, "centre_eV": -1.08, "lower_mark_eV": -2.0, "upper_mark_eV": -0.3}}, "shares_within_0.3_eV_of_the_valence_band_top_percent": {"I 5p": 99, "the rest": 1}, "shares_within_0.3_eV_of_the_conduction_band_bottom_percent": {"Ca 3d": 44, "Sr 4d": 33, "I 5p": 1, "the rest": 22}, "shares_of_the_highest_filled_state_percent": {"I 5p": 100}, "shares_of_the_lowest_empty_state_percent": {"the rest": 100}}, "structure": {"cell": {"a": 12.461}, "sites": [["Cs", "8c", 0.25, 0.25, 0.25], ["Sr", "4a", 0, 0, 0], ["Ca", "4b", 0.5, 0.5, 0.5], ["I", "24e", 0.2549, 0, 0]], "relaxed_in": "r²SCAN+rVV10", "starting_structure": "a calculated one from the Alexandria database"}, "ground_state": {"method": "r²SCAN+rVV10", "program": "our DFT code", "energy_above_hull_meV_per_atom": 43, "magnetic_order": "none"}, "notes_on_the_results": {"notes": ["The highest energy at which Cs 5p holds most of the states is −7.52 eV, and the next band begins 4.60 eV above that."]}, "run_times": {"this_property": ["Our DFT code, r²SCAN+rVV10 single point with density of states, 2 runs (10 atoms, 4×4×4 k-mesh, 8×8×8 k-mesh for the density of states): 21 to 29 s each on 16 vCPUs (Intel Xeon).", "Of these, the runs added for the analysis of the shells (methods run: r²SCAN+rVV10) used 7.7 vCPU-minutes.", "Of these, the runs added for the analysis of the band edges (methods run: r²SCAN+rVV10) used 5.6 vCPU-minutes.", "A calculation may also rest on runs that weren't added for it."]}}